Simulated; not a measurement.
{"material": "PdCu₃ on β-Ga₂O₃(001)", "family": "contacts to zinc oxide and gallium oxide", "design": {"semiconductor": "beta-Ga2O3", "face": "(001)", "contact": "PdCu3"}, "name": "PdCu₃ on β-Ga₂O₃(001)", "semiconductor": "beta-Ga2O3", "semiconductor_face": "(001)", "contact": "PdCu3", "contact_structure": "relaxed from COD 5910109", "contact_space_group": "Pm-3m", "spin": "none, so any magnetic order is left out", "terminating_element": null, "segregated_element": null, "method": "Periodic cells of alternating semiconductor and contact, each with two interfaces and its own orientation of the contact, which takes the strain. The learned potential PET-MAD chose each cell's endings and arrangement. The DFT code then relaxed all but the semiconductor's middle in r²SCAN (PAW, 480 eV). A barrier joins r²SCAN's Fermi level to the bulk's HSE06 band edges through the electrostatic potential in that middle. It and the interface energy are means of the cell's two interfaces. The interface energy is against the bulk semiconductor and the strained contact, whose strain energy is the learned potential's, at the chemical potentials given, and against the pure element for any added atoms. A relaxation has settled once its forces are under 0.12 eV/Å and the next step promises under 0.03 eV, or once they are under 0.35 eV/Å and two steps have gained under 0.03 eV.", "check_against_measurements": {"summary": "This method failed its comparison with measurements on such contacts. Against published electron barriers of 28 contacts on ZnO and β-Ga₂O₃, it was 0.57 eV off (root mean square), and 0.28 eV too low on average. The difference between two contacts was 0.75 eV off, which is worse than the 0.25 eV of predicting none, as it makes barriers vary with the metal far more than measured ones do. Compounds and interface energies are unchecked. That comparison came before the search was made to favour stoichiometric faces, and a rerun of most of its cases was still worse than predicting none. The calculated gaps of ZnO and β-Ga₂O₃ are only 2.50 and 4.19 eV, against a measured 3.35 (as quoted in Allen's thesis, University of Canterbury, 2008) and 4.88 (as quoted by Mock et al., Physical Review B 96, 245205, 2017), so hole barriers are probably too low. So these values are this method's, and aren't known to be a real contact's.", "properties": {}}, "notes": ["every interface is clean and at 0 K; the search lets the outer 3 to 4 Å of each crystal mix, which for a reactive metal can take up most or all of the contact, as that may be only 11 Å thick", "the search is short and can miss the lowest arrangement, and the barriers have no image lowering or band bending", "the k-mesh is shifted to leave out the zone's centre, so states at a band's very edge aren't sampled; a negative barrier means that the Fermi level lies in the band, and its size is rough"], "caution": "Some of these results are doubtful; see the notes after them.", "electron_barrier_eV": 1.5, "hole_barrier_eV": 2.68, "hse06_band_gap_eV": 4.19, "interface_energy_J_per_m2": 1.73, "values_are": "means over the cells", "cells_without_a_result": 0, "barrier_standard_error_eV": 0.19, "barrier_standard_error_is": "from the 0.27 eV by which such a contact's cells usually scatter", "chemical_potentials_against_the_elements_eV": {"Ga": -2.61, "O": -1.74, "Pd": -0.2, "Cu": -0.07}, "cells": [{"contact_face": "(110)", "contact_strains_percent": [2.3, -4.6], "area_angstrom2": 74.5, "formula": "Cu68Ga64O104Pd20", "electron_barrier_eV": 1.5, "hole_barrier_eV": 2.69, "interface_energy_J_per_m2": 1.76, "k_mesh": [4, 2, 1], "largest_force_eV_per_angstrom": 0.027, "relaxation_settled": true, "thickest_mixed_layer_angstrom": 0.0, "contact_atoms": 88, "contact_atoms_over_3.6_angstrom_from_the_semiconductors": 52, "structure_from_the_learned_potential": {"lattice_angstrom": [[-1.519, 6.128, 0.0], [-12.153, 0.0, 0.0], [5.154, 1.735, 38.173]], "species": ["Cu", "Cu", "Cu", "Cu", "Cu", "Cu", "Cu", "Cu", "Pd", "Cu", "Cu", "Pd", "Pd", "Cu", "Pd", "Cu", "Cu", "Cu", "Cu", "Cu", "Cu", "Cu", "Cu", "Cu", "Cu", "O", "O", "O", "O", "O", "O", "O", "O", "Ga", "Ga", "Ga", "Ga", "O", "O", "O", "O", "Ga", "Ga", "Ga", "Ga", "O", "O", "O", "O", "O", "O", "O", "O", "Ga", "Ga", "Ga", "Ga", "O", "O", "O", "O", "Ga", "Ga", "Ga", "Ga", "O", "O", "O", "O", "O", "O", "O", "O", "Ga", "Ga", "Ga", "Ga", "O", "O", "O", "O", "Ga", "Ga", "Ga", "Ga", "O", "O", "O", "O", "O", "O", "O", "O", "Ga", "Ga", "Ga", "Ga", "O", "O", "O", "O", "Ga", "Ga", "Ga", "Ga", "O", "O", "O", "O", "O", "O", "O", "O", "Ga", "Ga", "Ga", "Ga", "O", "O", "O", "O", "Ga", "Ga", "Ga", "Ga", "O", "O", "O", "O", "O", "O", "O", "O", "Ga", "Ga", "Ga", "Ga", "O", "O", "O", "O", "Ga", "Ga", "Ga", "Ga", "O", "O", "O", "O", "O", "O", "O", "O", "Ga", "Ga", "Ga", "Ga", "O", "O", "O", "O", "Ga", "Ga", "Ga", "Ga", "O", "O", "O", "O", "O", "O", "O", "O", "Ga", "Ga", "Ga", "Ga", "O", "O", "O", "O", "Ga", "Ga", "Ga", "Ga", "O", "O", "O", "O", "O", "O", "O", "O", "Cu", "Cu", "Cu", "Cu", "Cu", "Cu", "Cu", "Cu", "Pd", "Cu", "Cu", "Pd", "Pd", "Cu", "Pd", "Cu", "Cu", "Cu", "Cu", "Cu", "Cu", "Cu", "Cu", "Pd", "Cu", "Pd", "Cu", "Pd", "Cu", "Pd", "Cu", "Cu", "Cu", "Cu", "Cu", "Cu", "Cu", "Cu", "Cu", "Pd", "Cu", "Pd", "Cu", "Pd", "Cu", "Pd", "Cu", "Cu", "Cu", "Cu", "Cu", "Cu", "Cu", "Cu", "Cu", "Pd", "Cu", "Pd", "Cu", "Pd", "Cu", "Pd", "Cu"], "cartesian_positions_angstrom": [[-4.695, 3.286, -15.468], [-9.213, 2.607, -15.39], [-1.3, 1.751, -15.398], [-3.733, 5.525, -15.364], [-12.56, 4.08, -15.359], [-8.197, 4.966, -15.295], [-10.151, 0.25, -15.298], [-5.652, 1.096, -14.894], [-5.887, 5.107, -14.128], [-7.16, 3.047, -14.017], [-10.358, 4.532, -14.079], [-8.054, 0.749, -14.068], [-11.37, 2.153, -14.08], [-3.228, 1.205, -14.055], [-2.552, 3.614, -14.032], [-1.688, 5.984, -13.994], [-4.918, 2.741, -13.136], [-12.36, 4.217, -12.801], [-9.28, 2.676, -12.75], [-10.212, 0.397, -12.607], [-8.281, 5.284, -12.577], [-3.668, 5.447, -12.488], [-1.353, 1.552, -12.465], [-4.664, 0.544, -12.279], [-6.903, 1.57, -11.984], [-10.624, 3.836, -11.932], [-1.641, 3.39, -11.912], [-7.675, 3.563, -11.913], [-4.608, 3.969, -11.796], [-1.542, 0.26, -10.82], [-10.601, 0.09, -10.778], [-7.49, 0.122, -10.749], [-4.576, 0.048, -10.532], [-10.655, 3.348, -10.143], [-4.579, 3.377, -10.076], [-1.563, 3.279, -10.068], [-7.635, 3.38, -10.048], [-6.106, 2.352, -9.927], [-9.136, 2.333, -9.896], [-12.151, 2.341, -9.865], [-3.103, 2.343, -9.77], [-12.121, 0.42, -9.644], [-9.094, 0.409, -9.621], [-3.024, 0.447, -9.506], [-6.071, 0.438, -9.419], [-1.539, 4.701, -8.891], [-10.614, 4.692, -8.863], [-4.544, 4.701, -8.79], [-7.617, 4.672, -8.767], [-10.635, 0.595, -8.15], [-1.517, 0.62, -8.139], [-7.598, 0.618, -8.117], [-4.58, 0.614, -8.036], [-12.152, 4.87, -7.431], [-3.033, 4.872, -7.413], [-9.13, 4.847, -7.395], [-6.072, 4.872, -7.366], [-6.078, 2.948, -7.125], [-12.152, 2.95, -7.132], [-9.126, 2.93, -7.119], [-3.027, 2.96, -7.081], [-10.643, 1.922, -6.829], [-1.513, 1.945, -6.81], [-7.601, 1.949, -6.8], [-4.55, 1.973, -6.776], [-1.513, 5.221, -6.271], [-10.641, 5.221, -6.265], [-7.611, 5.218, -6.248], [-4.547, 5.23, -6.246], [-10.636, 1.487, -5.04], [-7.595, 1.486, -5.03], [-4.559, 1.488, -5.016], [-1.516, 1.484, -5.034], [-1.519, 4.751, -4.484], [-10.634, 4.751, -4.484], [-7.596, 4.751, -4.484], [-4.557, 4.751, -4.484], [-12.153, 3.757, -4.196], [-9.115, 3.757, -4.196], [-6.076, 3.757, -4.196], [-3.038, 3.757, -4.196], [-12.153, 1.848, -3.866], [-9.115, 1.848, -3.866], [-6.076, 1.848, -3.866], [-3.038, 1.848, -3.866], [-1.519, 6.085, -3.178], [-10.634, 6.085, -3.178], [-7.596, 6.085, -3.178], [-4.557, 6.085, -3.178], [-10.634, 2.013, -2.462], [-7.596, 2.013, -2.462], [-4.557, 2.013, -2.462], [-1.519, 2.013, -2.462], [-10.634, 0.123, -1.775], [-7.596, 0.123, -1.775], [-4.557, 0.123, -1.775], [-1.519, 0.123, -1.775], [-12.153, 4.341, -1.445], [-9.115, 4.341, -1.445], [-6.076, 4.341, -1.445], [-3.038, 4.341, -1.445], [-10.634, 3.348, -1.156], [-7.596, 3.348, -1.156], [-4.557, 3.348, -1.156], [-1.519, 3.348, -1.156], [-12.153, 0.476, -0.616], [-9.115, 0.476, -0.616], [-6.076, 0.476, -0.616], [-3.038, 0.476, -0.616], [-10.634, 2.88, 0.616], [-7.596, 2.88, 0.616], [-4.557, 2.88, 0.616], [-1.519, 2.88, 0.616], [-12.153, 0.008, 1.156], [-9.115, 0.008, 1.156], [-6.076, 0.008, 1.156], [-3.038, 0.008, 1.156], [-12.153, 5.143, 1.445], [-9.115, 5.143, 1.445], [-6.076, 5.143, 1.445], [-3.038, 5.143, 1.445], [-12.153, 3.233, 1.775], [-9.115, 3.233, 1.775], [-6.076, 3.233, 1.775], [-3.038, 3.233, 1.775], [-12.153, 1.343, 2.462], [-9.115, 1.343, 2.462], [-6.076, 1.343, 2.462], [-3.038, 1.343, 2.462], [-10.634, 3.399, 3.178], [-7.596, 3.399, 3.178], [-4.557, 3.399, 3.178], [-1.519, 3.399, 3.178], [-10.634, 1.509, 3.866], [-7.596, 1.509, 3.866], [-4.557, 1.509, 3.866], [-1.519, 1.509, 3.866], [-12.153, 5.727, 4.196], [-9.115, 5.727, 4.196], [-6.076, 5.727, 4.196], [-3.038, 5.727, 4.196], [-10.634, 4.734, 4.484], [-7.596, 4.734, 4.484], [-4.557, 4.734, 4.484], [-1.519, 4.734, 4.484], [-12.151, 1.871, 5.037], [-9.115, 1.881, 5.027], [-6.078, 1.87, 5.025], [-3.038, 1.869, 5.029], [-10.634, 4.254, 6.264], [-7.596, 4.269, 6.261], [-4.552, 4.271, 6.252], [-1.522, 4.256, 6.254], [-6.081, 1.398, 6.794], [-9.116, 1.413, 6.796], [-3.035, 1.41, 6.8], [-12.144, 1.423, 6.818], [-7.605, 0.398, 7.091], [-10.628, 0.403, 7.106], [-4.558, 0.416, 7.119], [-1.511, 0.424, 7.127], [-3.039, 4.631, 7.398], [-6.072, 4.629, 7.399], [-12.161, 4.606, 7.398], [-9.109, 4.61, 7.412], [-6.064, 2.752, 8.071], [-3.042, 2.745, 8.106], [-9.11, 2.731, 8.13], [-12.16, 2.749, 8.143], [-4.564, 4.829, 8.793], [-1.515, 4.804, 8.808], [-7.613, 4.774, 8.849], [-10.62, 4.767, 8.849], [-4.554, 2.926, 9.486], [-7.567, 2.89, 9.51], [-1.556, 2.956, 9.589], [-10.649, 2.928, 9.593], [-7.527, 0.992, 9.784], [-10.648, 1.023, 9.81], [-4.572, 1.014, 9.919], [-1.525, 1.032, 9.937], [-9.083, 0.081, 9.979], [-1.519, 6.149, 10.07], [-3.055, 0.019, 10.088], [-7.578, 6.088, 10.161], [-6.069, 3.247, 10.651], [-3.093, 3.294, 10.679], [-12.166, 3.265, 10.772], [-9.08, 3.074, 10.794], [-10.602, 5.996, 11.812], [-1.488, 5.609, 11.836], [-4.594, 5.685, 11.898], [-7.543, 5.654, 11.955], [-5.58, 2.3, 12.18], [-3.78, 3.934, 12.37], [-9.227, 1.716, 12.342], [-8.242, 3.909, 12.383], [-12.729, 2.559, 12.478], [-11.904, 4.759, 12.41], [-1.502, 0.298, 12.691], [-4.565, 0.332, 13.002], [-9.631, 5.593, 13.737], [-10.525, 3.198, 13.78], [-1.764, 4.462, 13.782], [-2.83, 2.091, 13.798], [-11.41, 0.792, 13.769], [-7.241, 1.819, 13.804], [-6.097, 4.103, 13.866], [-5.04, 2.007, 14.92], [-12.708, 2.684, 15.016], [-8.382, 3.633, 15.032], [-3.891, 4.201, 15.015], [-9.321, 1.299, 15.063], [-11.748, 5.031, 15.048], [-7.498, 5.897, 15.056], [-1.419, 0.377, 15.122], [-3.703, 0.062, 16.124], [-2.732, 2.334, 16.349], [-7.151, 1.638, 16.372], [-6.163, 3.908, 16.366], [-10.546, 3.143, 16.378], [-9.613, 5.459, 16.332], [-1.751, 4.622, 16.379], [-11.451, 0.823, 16.365], [-3.98, 4.283, 17.602], [-1.531, 0.432, 17.634], [-7.386, 5.822, 17.601], [-4.909, 1.972, 17.581], [-9.31, 1.228, 17.674], [-8.362, 3.533, 17.643], [-12.711, 2.727, 17.666], [-11.762, 5.047, 17.665], [-6.157, 3.892, 18.915], [-3.697, 0.067, 18.859], [-9.574, 5.429, 18.934], [-7.102, 1.596, 18.929], [-11.499, 0.826, 18.957], [-10.548, 3.127, 18.968], [-2.746, 2.364, 18.943], [-1.806, 4.657, 18.977], [-4.929, 1.992, 20.212], [-3.979, 4.295, 20.222], [-8.352, 3.493, 20.213], [-7.382, 5.806, 20.197], [-11.771, 5.017, 20.216], [-9.301, 1.191, 20.243], [-1.526, 0.449, 20.249], [-12.738, 2.741, 20.314], [-7.098, 1.58, 21.498], [-6.17, 3.905, 21.493], [-10.53, 3.091, 21.557], [-9.54, 5.389, 21.526], [-1.8, 4.67, 21.609], [-11.506, 0.838, 21.526], [-3.71, 0.105, 21.506], [-2.761, 2.394, 21.55]]}, "structure_relaxed_in_r2scan": {"lattice_angstrom": [[-1.519, 6.128, 0.0], [-12.153, 0.0, 0.0], [5.176, 1.78, 38.206]], "species": ["Cu", "Cu", "Cu", "Cu", "Cu", "Cu", "Cu", "Cu", "Pd", "Cu", "Cu", "Pd", "Pd", "Cu", "Pd", "Cu", "Cu", "Cu", "Cu", "Cu", "Cu", "Cu", "Cu", "Cu", "Cu", "O", "O", "O", "O", "O", "O", "O", "O", "Ga", "Ga", "Ga", "Ga", "O", "O", "O", "O", "Ga", "Ga", "Ga", "Ga", "O", "O", "O", "O", "O", "O", "O", "O", "Ga", "Ga", "Ga", "Ga", "O", "O", "O", "O", "Ga", "Ga", "Ga", "Ga", "O", "O", "O", "O", "O", "O", "O", "O", "Ga", "Ga", "Ga", "Ga", "O", "O", "O", "O", "Ga", "Ga", "Ga", "Ga", "O", "O", "O", "O", "O", "O", "O", "O", "Ga", "Ga", "Ga", "Ga", "O", "O", "O", "O", "Ga", "Ga", "Ga", "Ga", "O", "O", "O", "O", "O", "O", "O", "O", "Ga", "Ga", "Ga", "Ga", "O", "O", "O", "O", "Ga", "Ga", "Ga", "Ga", "O", "O", "O", "O", "O", "O", "O", "O", "Ga", "Ga", "Ga", "Ga", "O", "O", "O", "O", "Ga", "Ga", "Ga", "Ga", "O", "O", "O", "O", "O", "O", "O", "O", "Ga", "Ga", "Ga", "Ga", "O", "O", "O", "O", "Ga", "Ga", "Ga", "Ga", "O", "O", "O", "O", "O", "O", "O", "O", "Ga", "Ga", "Ga", "Ga", "O", "O", "O", "O", "Ga", "Ga", "Ga", "Ga", "O", "O", "O", "O", "O", "O", "O", "O", "Cu", "Cu", "Cu", "Cu", "Cu", "Cu", "Cu", "Cu", "Pd", "Cu", "Cu", "Pd", "Pd", "Cu", "Pd", "Cu", "Cu", "Cu", "Cu", "Cu", "Cu", "Cu", "Cu", "Pd", "Cu", "Pd", "Cu", "Pd", "Cu", "Pd", "Cu", "Cu", "Cu", "Cu", "Cu", "Cu", "Cu", "Cu", "Cu", "Pd", "Cu", "Pd", "Cu", "Pd", "Cu", "Pd", "Cu", "Cu", "Cu", "Cu", "Cu", "Cu", "Cu", "Cu", "Cu", "Pd", "Cu", "Pd", "Cu", "Pd", "Cu", "Pd", "Cu"], "cartesian_positions_angstrom": [[-4.708, 3.258, -15.472], [-9.229, 2.59, -15.406], [-1.319, 1.727, -15.404], [-3.748, 5.5, -15.378], [-12.576, 4.051, -15.383], [-8.21, 4.94, -15.311], [-10.165, 0.223, -15.328], [-5.68, 1.078, -14.885], [-5.912, 5.092, -14.136], [-7.176, 3.026, -14.025], [-10.367, 4.508, -14.102], [-8.091, 0.726, -14.076], [-11.369, 2.134, -14.103], [-3.269, 1.195, -14.08], [-2.546, 3.598, -14.016], [-1.691, 5.967, -14.023], [-4.926, 2.75, -13.133], [-12.362, 4.199, -12.83], [-9.28, 2.678, -12.773], [-10.263, 0.408, -12.588], [-8.247, 5.263, -12.644], [-3.678, 5.47, -12.505], [-1.361, 1.55, -12.503], [-4.653, 0.522, -12.276], [-6.926, 1.525, -12.014], [-10.604, 3.902, -11.942], [-1.642, 3.387, -11.92], [-7.659, 3.555, -11.914], [-4.6, 3.978, -11.79], [-1.534, 0.261, -10.808], [-10.594, 0.1, -10.756], [-7.49, 0.137, -10.712], [-4.568, 0.078, -10.519], [-10.648, 3.376, -10.172], [-4.573, 3.379, -10.082], [-1.553, 3.286, -10.082], [-7.626, 3.389, -10.063], [-6.098, 2.365, -9.898], [-9.137, 2.354, -9.885], [-12.137, 2.355, -9.878], [-3.09, 2.353, -9.766], [-12.118, 0.434, -9.646], [-9.084, 0.426, -9.619], [-3.013, 0.455, -9.511], [-6.069, 0.453, -9.419], [-1.532, 4.705, -8.89], [-10.615, 4.7, -8.854], [-4.536, 4.708, -8.786], [-7.609, 4.679, -8.765], [-10.636, 0.608, -8.145], [-1.512, 0.631, -8.135], [-7.596, 0.63, -8.101], [-4.577, 0.628, -8.028], [-12.148, 4.883, -7.441], [-3.029, 4.884, -7.42], [-9.129, 4.862, -7.403], [-6.071, 4.888, -7.374], [-6.077, 2.966, -7.104], [-12.152, 2.962, -7.125], [-9.124, 2.946, -7.104], [-3.026, 2.972, -7.073], [-10.642, 1.938, -6.834], [-1.512, 1.959, -6.813], [-7.599, 1.968, -6.798], [-4.55, 1.989, -6.776], [-1.51, 5.218, -6.269], [-10.641, 5.218, -6.261], [-7.61, 5.216, -6.244], [-4.543, 5.229, -6.244], [-10.636, 1.503, -5.04], [-7.595, 1.5, -5.026], [-4.558, 1.501, -5.013], [-1.516, 1.498, -5.033], [-1.519, 4.751, -4.484], [-10.634, 4.751, -4.484], [-7.596, 4.751, -4.484], [-4.557, 4.751, -4.484], [-12.153, 3.757, -4.196], [-9.115, 3.757, -4.196], [-6.076, 3.757, -4.196], [-3.038, 3.757, -4.196], [-12.153, 1.848, -3.866], [-9.115, 1.848, -3.866], [-6.076, 1.848, -3.866], [-3.038, 1.848, -3.866], [-1.519, 6.085, -3.178], [-10.634, 6.085, -3.178], [-7.596, 6.085, -3.178], [-4.557, 6.085, -3.178], [-10.634, 2.013, -2.462], [-7.596, 2.013, -2.462], [-4.557, 2.013, -2.462], [-1.519, 2.013, -2.462], [-10.634, 0.123, -1.775], [-7.596, 0.123, -1.775], [-4.557, 0.123, -1.775], [-1.519, 0.123, -1.775], [-12.153, 4.341, -1.445], [-9.115, 4.341, -1.445], [-6.076, 4.341, -1.445], [-3.038, 4.341, -1.445], [-10.634, 3.348, -1.156], [-7.596, 3.348, -1.156], [-4.557, 3.348, -1.156], [-1.519, 3.348, -1.156], [-12.153, 0.476, -0.616], [-9.115, 0.476, -0.616], [-6.076, 0.476, -0.616], [-3.038, 0.476, -0.616], [-10.634, 2.88, 0.616], [-7.596, 2.88, 0.616], [-4.557, 2.88, 0.616], [-1.519, 2.88, 0.616], [-12.153, 0.008, 1.156], [-9.115, 0.008, 1.156], [-6.076, 0.008, 1.156], [-3.038, 0.008, 1.156], [-12.153, 5.143, 1.445], [-9.115, 5.143, 1.445], [-6.076, 5.143, 1.445], [-3.038, 5.143, 1.445], [-12.153, 3.233, 1.775], [-9.115, 3.233, 1.775], [-6.076, 3.233, 1.775], [-3.038, 3.233, 1.775], [-12.153, 1.343, 2.462], [-9.115, 1.343, 2.462], [-6.076, 1.343, 2.462], [-3.038, 1.343, 2.462], [-10.634, 3.399, 3.178], [-7.596, 3.399, 3.178], [-4.557, 3.399, 3.178], [-1.519, 3.399, 3.178], [-10.634, 1.509, 3.866], [-7.596, 1.509, 3.866], [-4.557, 1.509, 3.866], [-1.519, 1.509, 3.866], [-12.153, 5.727, 4.196], [-9.115, 5.727, 4.196], [-6.076, 5.727, 4.196], [-3.038, 5.727, 4.196], [-10.634, 4.734, 4.484], [-7.596, 4.734, 4.484], [-4.557, 4.734, 4.484], [-1.519, 4.734, 4.484], [-12.151, 1.852, 5.037], [-9.116, 1.862, 5.026], [-6.079, 1.853, 5.022], [-3.038, 1.853, 5.026], [-10.636, 4.252, 6.26], [-7.598, 4.264, 6.255], [-4.551, 4.266, 6.246], [-1.524, 4.255, 6.251], [-6.085, 1.377, 6.794], [-9.119, 1.393, 6.798], [-3.037, 1.391, 6.802], [-12.146, 1.404, 6.824], [-7.608, 0.379, 7.077], [-10.631, 0.383, 7.095], [-4.56, 0.395, 7.094], [-1.513, 0.406, 7.115], [-3.041, 4.614, 7.407], [-6.073, 4.611, 7.403], [-12.163, 4.585, 7.409], [-9.11, 4.591, 7.418], [-6.066, 2.735, 8.06], [-3.041, 2.729, 8.1], [-9.113, 2.715, 8.124], [-12.161, 2.734, 8.139], [-4.566, 4.815, 8.785], [-1.516, 4.792, 8.811], [-7.614, 4.762, 8.839], [-10.624, 4.754, 8.85], [-4.553, 2.906, 9.481], [-7.572, 2.878, 9.507], [-1.558, 2.942, 9.598], [-10.651, 2.915, 9.606], [-7.532, 0.979, 9.77], [-10.656, 1.012, 9.806], [-4.574, 0.993, 9.872], [-1.528, 1.016, 9.93], [-9.09, 0.074, 9.981], [-1.522, 6.132, 10.093], [-3.059, 0.003, 10.095], [-7.58, 6.079, 10.165], [-6.068, 3.219, 10.627], [-3.102, 3.281, 10.666], [-12.172, 3.239, 10.764], [-9.073, 3.064, 10.783], [-10.607, 5.996, 11.802], [-1.485, 5.573, 11.844], [-4.607, 5.676, 11.885], [-7.543, 5.636, 11.94], [-5.624, 2.335, 12.195], [-3.775, 3.928, 12.372], [-9.183, 1.716, 12.369], [-8.268, 3.908, 12.412], [-12.718, 2.566, 12.48], [-11.896, 4.766, 12.464], [-1.512, 0.28, 12.724], [-4.571, 0.386, 12.991], [-9.649, 5.616, 13.726], [-10.512, 3.203, 13.808], [-1.761, 4.47, 13.803], [-2.818, 2.098, 13.812], [-11.407, 0.804, 13.781], [-7.23, 1.852, 13.86], [-6.088, 4.144, 13.878], [-5.031, 2.034, 14.94], [-12.7, 2.694, 15.03], [-8.387, 3.671, 15.057], [-3.883, 4.215, 15.033], [-9.319, 1.312, 15.091], [-11.738, 5.047, 15.077], [-7.512, 5.932, 15.061], [-1.403, 0.387, 15.145], [-3.702, 0.078, 16.123], [-2.723, 2.339, 16.355], [-7.148, 1.668, 16.402], [-6.164, 3.935, 16.369], [-10.542, 3.164, 16.406], [-9.617, 5.49, 16.337], [-1.745, 4.628, 16.397], [-11.441, 0.836, 16.38], [-3.977, 4.302, 17.609], [-1.525, 0.442, 17.65], [-7.383, 5.838, 17.605], [-4.9, 1.985, 17.593], [-9.306, 1.245, 17.699], [-8.357, 3.553, 17.671], [-12.706, 2.743, 17.698], [-11.764, 5.067, 17.69], [-6.148, 3.904, 18.927], [-3.696, 0.081, 18.854], [-9.572, 5.444, 18.949], [-7.1, 1.611, 18.952], [-11.499, 0.841, 18.974], [-10.543, 3.141, 18.989], [-2.745, 2.377, 18.952], [-1.795, 4.666, 18.996], [-4.924, 2.006, 20.216], [-3.972, 4.311, 20.235], [-8.351, 3.51, 20.232], [-7.375, 5.819, 20.202], [-11.767, 5.035, 20.243], [-9.296, 1.204, 20.257], [-1.518, 0.464, 20.273], [-12.734, 2.757, 20.325], [-7.092, 1.595, 21.514], [-6.169, 3.923, 21.507], [-10.528, 3.105, 21.571], [-9.534, 5.402, 21.558], [-1.794, 4.683, 21.626], [-11.486, 0.84, 21.542], [-3.709, 0.121, 21.509], [-2.757, 2.409, 21.562]]}}, {"contact_face": "(110)", "contact_strains_percent": [4.3, -6.4], "area_angstrom2": 37.2, "formula": "Cu31Ga32O52Pd8", "electron_barrier_eV": 1.51, "hole_barrier_eV": 2.68, "interface_energy_J_per_m2": 1.7, "rough_electron_barriers_at_the_semiconductors_upper_and_lower_faces_from_the_field_in_its_middle_eV": [1.36, 1.65], "k_mesh": [4, 4, 1], "largest_force_eV_per_angstrom": 0.03, "relaxation_settled": true, "thickest_mixed_layer_angstrom": 0.0, "contact_atoms": 39, "contact_atoms_over_3.6_angstrom_from_the_semiconductors": 21, "structure_from_the_learned_potential": {"lattice_angstrom": [[-6.077, 0.0, 0.0], [1.519, -6.128, 0.0], [0.917, -1.249, 36.419]], "species": ["Pd", "Pd", "Cu", "Cu", "Cu", "Cu", "Cu", "Cu", "Cu", "Cu", "Cu", "O", "O", "O", "O", "Ga", "Ga", "O", "O", "Ga", "Ga", "O", "O", "O", "O", "Ga", "Ga", "O", "O", "Ga", "Ga", "O", "O", "O", "O", "Ga", "Ga", "O", "O", "Ga", "Ga", "O", "O", "O", "O", "Ga", "Ga", "O", "O", "Ga", "Ga", "O", "O", "O", "O", "Ga", "Ga", "O", "O", "Ga", "Ga", "O", "O", "O", "O", "Ga", "Ga", "O", "O", "Ga", "Ga", "O", "O", "O", "O", "Ga", "Ga", "O", "O", "Ga", "Ga", "O", "O", "O", "O", "Ga", "Ga", "O", "O", "Ga", "Ga", "O", "O", "O", "O", "Cu", "Cu", "Cu", "Cu", "Cu", "Pd", "Cu", "Pd", "Cu", "Cu", "Cu", "Cu", "Cu", "Cu", "Pd", "Pd", "Cu", "Cu", "Cu", "Cu", "Cu", "Cu", "Pd", "Pd", "Cu", "Cu", "Cu", "Cu"], "cartesian_positions_angstrom": [[-3.031, -5.681, -14.96], [-0.789, -2.625, -14.775], [-4.94, -4.135, -14.749], [-2.75, -1.175, -14.665], [-0.505, -0.284, -13.755], [-0.98, -5.009, -13.73], [-2.908, -3.518, -13.461], [-4.813, -1.921, -13.224], [-3.049, -5.718, -12.434], [-2.148, -0.813, -12.181], [0.71, -4.497, -12.185], [-0.029, -2.636, -11.976], [-3.162, -2.383, -11.929], [0.023, -5.872, -10.737], [-3.038, -6.018, -10.624], [-0.037, -2.749, -10.14], [-3.079, -2.799, -10.117], [-4.594, -3.784, -9.871], [-1.55, -3.747, -9.827], [-1.519, -5.645, -9.511], [-4.544, -5.686, -9.487], [-3.029, -1.43, -8.854], [-0.021, -1.435, -8.838], [-0.006, -5.511, -8.111], [-3.042, -5.514, -8.078], [-1.526, -1.279, -7.416], [-4.555, -1.268, -7.406], [-4.556, -3.182, -7.119], [-1.52, -3.185, -7.094], [0.001, -4.176, -6.799], [-3.039, -4.175, -6.785], [-0.004, -0.916, -6.265], [-3.037, -0.915, -6.263], [-3.04, -4.648, -5.021], [0.002, -4.645, -5.03], [0.0, -1.377, -4.484], [-3.038, -1.377, -4.484], [-4.557, -2.371, -4.196], [-1.519, -2.371, -4.196], [-4.557, -4.28, -3.866], [-1.519, -4.28, -3.866], [0.0, -0.043, -3.178], [-3.038, -0.043, -3.178], [-3.038, -4.115, -2.462], [0.0, -4.115, -2.462], [-3.038, -6.005, -1.775], [0.0, -6.005, -1.775], [-4.557, -1.787, -1.445], [-1.519, -1.787, -1.445], [-3.038, -2.78, -1.156], [0.0, -2.78, -1.156], [-4.557, -5.652, -0.616], [-1.519, -5.652, -0.616], [-3.038, -3.248, 0.616], [0.0, -3.248, 0.616], [-4.557, -6.119, 1.156], [-1.519, -6.119, 1.156], [-4.557, -0.985, 1.445], [-1.519, -0.985, 1.445], [-4.557, -2.894, 1.775], [-1.519, -2.894, 1.775], [-4.557, -4.785, 2.462], [-1.519, -4.785, 2.462], [-3.038, -2.729, 3.178], [0.0, -2.729, 3.178], [-3.038, -4.619, 3.866], [0.0, -4.619, 3.866], [-4.557, -0.401, 4.196], [-1.519, -0.401, 4.196], [-3.038, -1.394, 4.484], [0.0, -1.394, 4.484], [-4.557, -4.252, 5.03], [-1.518, -4.252, 5.029], [-3.036, -1.861, 6.266], [-0.002, -1.865, 6.258], [-4.553, -4.722, 6.797], [-1.519, -4.719, 6.798], [-3.035, -5.728, 7.088], [0.001, -5.717, 7.114], [-4.563, -1.512, 7.399], [-1.513, -1.504, 7.406], [-1.514, -3.381, 8.108], [-4.564, -3.384, 8.107], [-0.001, -1.343, 8.842], [-3.031, -1.347, 8.85], [0.006, -3.249, 9.495], [-3.034, -3.19, 9.556], [-3.041, -5.094, 9.756], [-0.007, -5.144, 9.85], [-4.536, -6.08, 10.072], [-3.069, 0.025, 10.074], [-4.56, -2.899, 10.728], [-1.493, -3.004, 10.763], [0.083, -0.376, 11.864], [-3.224, -0.105, 11.919], [-0.154, -2.268, 12.129], [-1.832, -4.28, 12.356], [-4.004, -3.096, 12.558], [-1.544, 0.009, 12.753], [-3.773, -0.899, 13.657], [-3.97, -5.342, 13.807], [0.111, -3.889, 13.925], [-1.838, -2.342, 14.005], [0.329, -1.587, 15.063], [-1.93, -4.654, 15.119], [-3.888, -3.15, 15.148], [-1.512, -0.027, 15.202], [-4.014, -5.39, 16.415], [-1.763, -2.345, 16.529], [-3.655, -0.825, 16.296], [0.138, -3.872, 16.494], [-1.954, -4.642, 17.725], [0.322, -1.554, 17.683], [-1.576, -0.046, 17.721], [-3.856, -3.093, 17.756], [-3.665, -0.808, 18.892], [0.135, -3.862, 19.056], [-1.788, -2.348, 19.095], [-4.021, -5.388, 19.023], [-1.551, -0.016, 20.234], [-3.861, -3.134, 20.401], [0.331, -1.586, 20.224], [-1.944, -4.627, 20.343]]}, "structure_relaxed_in_r2scan": {"lattice_angstrom": [[-6.077, 0.0, 0.0], [1.519, -6.128, 0.0], [0.91, -1.334, 36.49]], "species": ["Pd", "Pd", "Cu", "Cu", "Cu", "Cu", "Cu", "Cu", "Cu", "Cu", "Cu", "O", "O", "O", "O", "Ga", "Ga", "O", "O", "Ga", "Ga", "O", "O", "O", "O", "Ga", "Ga", "O", "O", "Ga", "Ga", "O", "O", "O", "O", "Ga", "Ga", "O", "O", "Ga", "Ga", "O", "O", "O", "O", "Ga", "Ga", "O", "O", "Ga", "Ga", "O", "O", "O", "O", "Ga", "Ga", "O", "O", "Ga", "Ga", "O", "O", "O", "O", "Ga", "Ga", "O", "O", "Ga", "Ga", "O", "O", "O", "O", "Ga", "Ga", "O", "O", "Ga", "Ga", "O", "O", "O", "O", "Ga", "Ga", "O", "O", "Ga", "Ga", "O", "O", "O", "O", "Cu", "Cu", "Cu", "Cu", "Cu", "Pd", "Cu", "Pd", "Cu", "Cu", "Cu", "Cu", "Cu", "Cu", "Pd", "Pd", "Cu", "Cu", "Cu", "Cu", "Cu", "Cu", "Pd", "Pd", "Cu", "Cu", "Cu", "Cu"], "cartesian_positions_angstrom": [[-3.014, -5.629, -14.986], [-0.784, -2.574, -14.802], [-4.919, -4.075, -14.78], [-2.758, -1.149, -14.674], [-0.489, -0.24, -13.804], [-0.957, -4.954, -13.783], [-2.889, -3.459, -13.458], [-4.82, -1.899, -13.245], [-3.026, -5.693, -12.455], [-2.144, -0.75, -12.253], [0.737, -4.457, -12.23], [-0.01, -2.615, -11.969], [-3.134, -2.347, -11.911], [0.01, -5.892, -10.715], [-3.038, -5.99, -10.635], [-0.033, -2.745, -10.148], [-3.071, -2.793, -10.123], [-4.59, -3.78, -9.872], [-1.543, -3.741, -9.814], [-1.52, -5.644, -9.521], [-4.551, -5.684, -9.506], [-3.036, -1.428, -8.839], [-0.016, -1.433, -8.832], [-0.004, -5.508, -8.103], [-3.043, -5.508, -8.08], [-1.526, -1.268, -7.421], [-4.555, -1.258, -7.416], [-4.558, -3.173, -7.105], [-1.52, -3.174, -7.076], [0.0, -4.168, -6.804], [-3.04, -4.166, -6.793], [-0.003, -0.921, -6.26], [-3.039, -0.917, -6.257], [-3.04, -4.633, -5.02], [0.002, -4.631, -5.026], [0.0, -1.377, -4.484], [-3.038, -1.377, -4.484], [-4.557, -2.371, -4.196], [-1.519, -2.371, -4.196], [-4.557, -4.28, -3.866], [-1.519, -4.28, -3.866], [0.0, -0.043, -3.178], [-3.038, -0.043, -3.178], [-3.038, -4.115, -2.462], [0.0, -4.115, -2.462], [-3.038, -6.005, -1.775], [0.0, -6.005, -1.775], [-4.557, -1.787, -1.445], [-1.519, -1.787, -1.445], [-3.038, -2.78, -1.156], [0.0, -2.78, -1.156], [-4.557, -5.652, -0.616], [-1.519, -5.652, -0.616], [-3.038, -3.248, 0.616], [0.0, -3.248, 0.616], [-4.557, -6.119, 1.156], [-1.519, -6.119, 1.156], [-4.557, -0.985, 1.445], [-1.519, -0.985, 1.445], [-4.557, -2.894, 1.775], [-1.519, -2.894, 1.775], [-4.557, -4.785, 2.462], [-1.519, -4.785, 2.462], [-3.038, -2.729, 3.178], [0.0, -2.729, 3.178], [-3.038, -4.619, 3.866], [0.0, -4.619, 3.866], [-4.557, -0.401, 4.196], [-1.519, -0.401, 4.196], [-3.038, -1.394, 4.484], [0.0, -1.394, 4.484], [-4.556, -4.268, 5.028], [-1.518, -4.268, 5.029], [-3.034, -1.863, 6.26], [0.001, -1.865, 6.254], [-4.551, -4.736, 6.802], [-1.517, -4.731, 6.805], [-3.032, -5.741, 7.076], [0.004, -5.733, 7.091], [-4.557, -1.526, 7.406], [-1.51, -1.519, 7.413], [-1.508, -3.388, 8.107], [-4.56, -3.392, 8.102], [0.011, -1.35, 8.835], [-3.019, -1.354, 8.846], [0.028, -3.253, 9.511], [-3.013, -3.201, 9.566], [-3.034, -5.105, 9.739], [-0.001, -5.151, 9.809], [-4.533, -6.08, 10.075], [-3.059, 0.024, 10.079], [-4.539, -2.916, 10.72], [-1.468, -3.033, 10.757], [0.055, -0.36, 11.852], [-3.238, -0.127, 11.906], [-0.236, -2.235, 12.175], [-1.853, -4.297, 12.405], [-4.05, -3.067, 12.558], [-1.569, -0.015, 12.789], [-3.778, -0.859, 13.682], [-4.003, -5.32, 13.817], [0.073, -3.89, 13.947], [-1.89, -2.351, 14.041], [0.305, -1.579, 15.047], [-1.959, -4.666, 15.148], [-3.932, -3.158, 15.173], [-1.538, -0.029, 15.231], [-4.037, -5.401, 16.425], [-1.783, -2.35, 16.555], [-3.682, -0.841, 16.319], [0.113, -3.875, 16.518], [-1.967, -4.656, 17.769], [0.304, -1.567, 17.722], [-1.587, -0.058, 17.754], [-3.874, -3.101, 17.801], [-3.67, -0.819, 18.916], [0.125, -3.88, 19.083], [-1.799, -2.369, 19.121], [-4.029, -5.4, 19.038], [-1.552, -0.036, 20.258], [-3.874, -3.164, 20.448], [0.33, -1.6, 20.258], [-1.949, -4.651, 20.393]]}}], "notes_on_the_results": {"known_limit": "This design's search didn't favour stoichiometric faces.", "notes": ["in cells 1 and 2 the two interfaces together hold much more O than the semiconductor's formula gives, as the search could add and remove atoms; a real contact with less O to draw on could have another barrier", "the chemical potentials given are in the middle of the range that the two crystals allow; the search could add or remove atoms at those, as if from a reservoir, and the interface energy includes what that gained; had the two crystals been their only source, with pure elements left over, the same cells would give about 3.3 J/m², or less if those elements reacted in turn", "the valence edge is the highest level on the k-mesh, without spin–orbit coupling, so the gap and the hole barrier may be a little over this method's converged values"]}, "run_times": ["structure search with the learned potential PET-MAD, 2 runs (123 to 256 atoms): 621 to 1,254 s each on 16 vCPUs (AMD EPYC).", "r²SCAN relaxation, 2 runs (123 to 256 atoms): 145 to 807 s each on 16 vCPUs (AMD EPYC, Intel Xeon).", "r²SCAN single point (256 atoms): 594 s on 60 vCPUs (AMD EPYC).", "r²SCAN single point (123 atoms): 247 s on 16 vCPUs (Intel Xeon)."]}